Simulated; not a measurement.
{"formula": "HoBi2O4I", "space_group": "P4/mmm", "property": "orbital make-up of the electronic states", "method": {"name": "r²SCAN, with Löwdin's projections of the states", "program": "our DFT code", "known_error": "In our tests on 61 crystals, our DFT code and VASP agreed within 0.05 eV on a centre and 1 point on a share nine times in ten, but another choice of orbitals often changes a share by 10 to 60% of itself, and typically moves a centre by 0.1 eV, or by 0.3 for an early metal's d and 0.7 for a metal's p."}, "notes": ["Our DFT code projects the states on free atoms' orbitals, made orthogonal by Löwdin's method, and our own script averages over energy, so counts and shares are approximate.", "A shell's centre is the mean energy of the middle 80% of its filled states, over all its element's atoms, and its marks are the means around their 10% and 90% points. Its count includes its share of the bonds, so a formally empty shell has one too.", "What a shell has below the lowest energy that is counted, as in the 2s bands of N, O and F, is left out, so its count can be short.", "Energies are from the valence-band top, and states are counted down to −12 eV, or −17 for Bi 6s. A shell may have gaps between its marks, so its centre is a mean and needn't be a level. Weight in a distant band can pull a mark far out, and the centre too.", "The shares of the highest filled and the lowest empty state are means over any states that are degenerate with them. Those within 0.3 eV can differ, since a flatter band nearby can outweigh that state.", "The rest of the states lies in shells that aren't named, such as most elements' outer s, or in no orbital, as between the atoms. Most metals' empty p shells aren't projected on, so their neighbours' counts and shares take in part of that weight.", "The d shell of Ho is wide enough to take in part of the neighbours' states, so its weight in the filled states can be too high.", "These states are calculated without spin–orbit coupling, which would split Bi 6p and I 5p.", "The remaining notes are on the crystal's structure and ground state.", "Ho is calculated as trivalent, with its 4f electrons held in the core, so their moment and levels are left out. Its PAW file is pslibrary's, regenerated with an added f projector that was set by agreement with VASP.", "The gap in r²SCAN is typically 20 to 30% too narrow, by our tests.", "With spin–orbit coupling a gap in r²SCAN is usually too narrow, so it needn't be nearer the real one than the gap without.", "The ground state's values with spin–orbit coupling are our DFT code's without it, plus the changes that VASP finds in r²SCAN, since our DFT code can't add it with our PAW files that hold 4f electrons in the core."], "caution": "The crystal's structure or ground state is in some doubt; see the notes after the results.", "values": {"filled_shells": {"Ho 5d": {"electrons_per_atom": 1.1, "centre_eV": -3.41, "lower_mark_eV": -5.4, "upper_mark_eV": -1.6}, "Bi 6s": {"electrons_per_atom": 1.7, "centre_eV": -8.69, "lower_mark_eV": -10.5, "upper_mark_eV": -1.6}, "Bi 6p": {"electrons_per_atom": 1.5, "centre_eV": -3.78, "lower_mark_eV": -5.1, "upper_mark_eV": -1.7}, "O 2p": {"electrons_per_atom": 5.0, "centre_eV": -2.79, "lower_mark_eV": -5.2, "upper_mark_eV": -1.2}, "I 5p": {"electrons_per_atom": 5.5, "centre_eV": -1.53, "lower_mark_eV": -3.5, "upper_mark_eV": -0.4}}, "shares_within_0.3_eV_of_the_valence_band_top_percent": {"I 5p": 79, "O 2p": 15, "Bi 6s": 4, "Bi 6p": 1, "the rest": 1}, "shares_within_0.3_eV_of_the_conduction_band_bottom_percent": {"Bi 6p": 74, "I 5p": 3, "O 2p": 2, "Ho 5d": 2, "Bi 6s": 2, "the rest": 16}, "shares_of_the_highest_filled_state_percent": {"I 5p": 99, "the rest": 1}, "shares_of_the_lowest_empty_state_percent": {"Bi 6p": 78, "Ho 5d": 2, "Bi 6s": 2, "O 2p": 1, "the rest": 17}}, "structure": {"cell": {"a": 3.898, "c": 9.672}, "sites": [["Ho", "1a", 0, 0, 0], ["Bi", "2h", 0.5, 0.5, 0.2537], ["O", "4i", 0, 0.5, 0.1404], ["I", "1b", 0, 0, 0.5]], "relaxed_in": "r²SCAN", "starting_structure": "a measured one from the Crystallography Open Database"}, "ground_state": {"method": "r²SCAN", "program": "our DFT code", "energy_above_hull_meV_per_atom": 0, "magnetic_order_without_4f_moments": "none"}, "notes_on_the_results": {"notes": ["The remaining notes are on the crystal's structure and ground state.", "The ground state's band edges weren't searched for again with spin–orbit coupling, so its gap with that may be too wide."]}, "run_times": {"this_property": ["Our DFT code, r²SCAN single point with density of states (8 atoms, 147 k-points, 1,176-point k-mesh for the density of states): 8 s on 16 vCPUs (AMD EPYC)."]}}